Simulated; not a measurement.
{"step": "Ir(CH2CHCH2)3* → Ir(CH2CHCH2)2* + CH2CHCH2*", "covered_by": "CH2CHCH2*, 5 in the cell, or 3.1 a nm²", "face": "Ir(111)", "about": "Part of a network of reactions for the thermal atomic layer deposition of Ir on itself. The slab was cut from the crystal at rev-vdW-DF2's lattice (a = 3.859 Å), and is 11.1 Å thick, with its lowest 67% of atoms held. In rev-vdW-DF2's tests of this slab with Cl, CO and an adatom, a finer k-mesh than the energies' moved an energy of adsorption by up to 0.02 eV (1.0%), a wider cell (where the site was the same) by 0.05 eV (2.3%), and more held layers by 0.06 eV (2.9%), where the percentages are of those energies' mean size.", "method": "Plane-wave PAW DFT in our DFT code. rev-vdW-DF2 made the structures and vibrations, from starts that learned potentials proposed, and r²SCAN+rVV10, optB88-vdW and RPBE are single points on those structures. optB88-vdW is close kin to rev-vdW-DF2, so their agreement shows little. RPBE has no dispersion, so it binds large fragments too weakly, to the slab and to each other. A star marks what is adsorbed. Energies are electronic, with no zero-point energy unless they say so. PET-MAD ran with D3 dispersion. The slab is Ir150, with its lowest 100 atoms held, in a cell of 1.61 nm² by 32.5 Å, with a dipole correction. Its k-mesh is 2×2 shifted for structures and 3×3 shifted for energies, which are extrapolated from a Gaussian smearing of 0.2 eV. Each energy had a search for lower electronic states. rev-vdW-DF2's also tested for a magnet, and the other methods have spin only where it found one. In a bond or a structure the slab's atoms are marked (s) and the layer's (l), and z is from the slab's highest atom under the layer alone. Atoms count as bonded within 1.22 times the sum of their covalent radii plus 0.1 Å, and hollows of different stacking aren't told apart. Wavenumbers are with the slab held still, so by the reduced mass the stretch of a bond to one of its atoms is too low, by up to about half where that atom is much the lighter. The layer is held still too, so the stretch of a heavy atom's bond to one of its light atoms can be several times too low. The layer's copies are spectators, and whatever the equation names is added to them. Every structure has that same count, which stay whole on the slab but are arranged anew, and its energy is taken against the layer alone, as its own search arranged it, which needn't be the lowest way. What is added can squeeze the spectators into the rest of a small cell, which can cost more than on a wide face at this coverage. Only a metal atom that is added, bare or in a complex, may bond to spectators, and not if one of its ligands is their like. Any other bond to one counts as another species, and so as another step. Whether such a layer would form, or last at a process's temperature, isn't tested here. Each reactant and product is at its lowest found, in a cell of its own with the whole layer. But Ir(CH2CHCH2)3* was sought by landing the free molecule, so a lower form may lie behind a barrier. A path may pass through such a form, and the values still count from the given one.", "the_layer_alone_in_rev-vdW-DF2": {"copies_by_their_bonds": {"C to 1 Ir (×3)": 5}}, "search": "The learned potential PET-MAD began 64 scans, tried tops in 64 further arrangements of the spectators, and refined the lowest. Another search began from a low pose of Ir(CH2CHCH2)3* that DFT had relaxed. DFT tried only the lowest few paths, and a lower one may exist. Moves between sites, of the spectators too, are taken to be faster than the step.", "known_errors": ["Against 15 barriers of small molecules on Ru, Rh, Ir and NiAl, derived from measurements (three are those of functionals that match molecular beams, one of them RPBE), the mean absolute error was 0.41 eV (46% of the mean size) in rev-vdW-DF2, 0.50 (55%) in r²SCAN+rVV10, 0.35 (39%) in optB88-vdW and 0.16 (18%) in RPBE. On average rev-vdW-DF2 put the 7 from the gas 0.56 eV (77%) too low, the 5 splittings on the surface 0.29 eV (31%) too low and the 3 recombinations 0.28 eV (22%) too high. In rev-vdW-DF2, 29 differences between them of over 0.2 eV (0.87 on average) were 58% off, and 86% had the right sign. So rev-vdW-DF2 missed our pass mark (0.2 eV and 25%, with differences under 50% off and 85% right in sign). RPBE met it. Trends between faces are barely tested. No measured case had a halogen, a precursor or a large ligand, or was on Mo or a silicide.", "In all 26 whole reactions that were checked against tabulated enthalpies (of metal halides, carbonyls and RuO₄), all four methods put the way from the gaseous precursor to the film too far uphill, by a mean 1.6 to 1.9 eV a molecule (47% to 57% of the mean size). Their spread doesn't show this error, and how it's shared among the steps is unknown.", "That check is of clean faces. Among spectators only two values were checked, water's binding among O on Ru and CO's barrier to burning among O on Rh (with 0.44 of a layer, against the measured 0.5), and the mean absolute error was 0.18 eV (20% of the mean size) in rev-vdW-DF2, 0.33 (37%) in r²SCAN+rVV10, 0.18 (21%) in optB88-vdW and 0.27 (30%) in RPBE. These are too few for a pass.", "A lower arrangement may exist. A fragment that is no step's reactant has seldom had such a start.", "Of 161 random states and tops on covered faces, a search twice as long from another seed found one lower by over 0.1 eV for 29 (18%), by 1.12 eV at most, and only a higher one for 25. It found one for 1 of the 2 that had none.", "In 14 random cases with no spin in the narrower cells, VASP's r²SCAN+rVV10 gave the saddles' heights over their two ends within 0.008 eV of this program's on average (1.0% of their mean size), and 0.04 eV at worst."], "outcome": "The top is a saddle that was converged on DFT's forces, with a negative curvature along its mode. DFT relaxations from its two sides gave the structures before and after it. Those could stop at 0.05 eV/Å, so either may be a shelf and no true minimum.", "top_above_the_reactants_eV": {"covered": {"rev-vdW-DF2": 0.49, "r²SCAN+rVV10": 0.57, "optB88-vdW": 0.46, "RPBE": 0.38, "range": "0.19 eV, 40% of their mean size (0.11 eV without RPBE)"}}, "top_above_the_free_molecule_eV": {"covered": {"rev-vdW-DF2": -0.42, "r²SCAN+rVV10": -0.65, "optB88-vdW": -0.43, "RPBE": 2.19, "range": "2.84 eV, 308% of their mean size (0.23 eV without RPBE)", "signs": "differ, but only by RPBE's"}}, "rates": {"about": "By transition-state theory, at kT/h over the highest in free energy of the top and the two sides, with no tunnelling, diffusion or count of equivalent paths. Where two fragments meet, a constant is per site, and is to be multiplied by both coverages. The adsorbate's atoms vibrate harmonically on a rigid slab, with imaginary modes and those under 50 cm⁻¹ raised to that, which understates the entropy of what is loosely bound. They leave out the layer's own vibrations and the entropy of its arrangements. The products apart have no energy here, so no rise to them is counted.", "°C": [200, 300, 400], "forward": {"rev-vdW-DF2_zero_point_change_to_the_top_eV": -0.03, "rev-vdW-DF2_prefactor_over_the_top_at_300_°C_per_s": "2.2e+13", "log10_rate_constant_per_s": {"rev-vdW-DF2": [8.4, 9.3, 9.9], "r²SCAN+rVV10": [7.5, 8.6, 9.4], "optB88-vdW": [8.6, 9.5, 10.1], "RPBE": [9.6, 10.3, 10.8], "range": [2.1, 1.7, 1.4], "range_without_RPBE": [1.1, 0.9, 0.7]}}, "from_the_gas": {"about": "Of an ideal gas that is trapped at every collision, and then either leaves or takes this step, on 15 sites a nm². It assumes a free way to where the path begins, which may be a ready hole in the layer, so the real chance may be orders of magnitude lower.", "collisions_per_site_and_s_at_10_Pa": [4500.0, 4100.0, 3800.0], "log10_chance_per_collision_if_the_way_in_is_free": {"rev-vdW-DF2": [-0.9, -1.5, -2.0], "r²SCAN+rVV10": [0.0, -0.1, -0.4], "optB88-vdW": [-0.8, -1.4, -1.9], "RPBE": [-28.6, -24.5, -21.5], "range": [28.6, 24.4, 21.1], "range_without_RPBE": [0.9, 1.4, 1.6]}}}, "in_rev-vdW-DF2": {"apart": {"Ir(CH2CHCH2)3*": "C to 1 Ir (×2)"}, "along_the_path": {"before": {"eV_against_the_top_on_the_structures_mesh": -0.46, "parting_Ir1–C13_Å": 2.16, "bonded": "C to 1 Ir (×2)"}, "top": {"eV_against_the_top_on_the_structures_mesh": 0.0, "parting_Ir1–C13_Å": 2.89, "bonded": "C to 1 Ir (×3)"}, "after": {"eV_against_the_top_on_the_structures_mesh": -0.04, "parting_Ir1–C13_Å": 3.26, "bonded": "C to 1 Ir (×3)"}}, "at_the_top": {"bonds_to_the_slab_Å": {"C10–Ir(s)": [2.15], "C13–Ir(s)": [2.44], "C15–Ir(s)": [2.14]}, "own_bonds_Å": {"Ir1–C2": 2.15, "Ir1–C5": 2.1, "C2–C5": 1.43, "Ir1–C7": 2.17, "C5–C7": 1.43, "C10–C13": 1.43, "C13–C15": 1.46, "Ir1–C18": 2.15, "Ir1–C21": 2.1, "C18–C21": 1.43, "Ir1–C23": 2.16, "C21–C23": 1.43}, "bader_charge_e": -0.11, "bader_charges_e": {"Ir1": 0.42, "C2": -0.12, "C5": -0.12, "C7": -0.13, "C10": -0.09, "C13": -0.09, "C15": -0.09, "C18": -0.12, "C21": -0.1, "C23": -0.11}, "work_function_eV": {"the_layer_alone": 4.1, "with_it": 4.21}, "wavenumbers_cm-1": "72i 27 32 52 58 89 94 137 155 159 166 205 269 351 364 393 408 411 414 421 443 523 561 614 693 722 742 751 756 768 814 888 894 896 903 913 922 924 933 945 954 981 989 998 1007 1155 1158 1165 1179 1189 1192 1340 1360 1364 1421 1435 1438 1441 1444 1446 2903 2961 2979 2990 2991 3013 3014 3016 3057 3059 3073 3076 3089 3093 3096", "to_the_nearest_spectators_Å": ["H17–H(l) 2.22", "C15–H(l) 2.51", "H9–H(l) 2.61"]}}, "notes": ["The clean face's top is no saddle.", "The two faces' tops are bound in unlike ways, so their difference includes a change of path.", "In RPBE the reactant lies above the free molecule at this structure, so barriers and rates from that state mean little there."], "doubts": ["The barrier to getting through the layer from the gas has no estimate here, and may be what limits this step."], "run_times": ["a search for a fragment's layers with the learned potential PET-MAD (246 atoms): 9,008 s on 16 vCPUs (AMD EPYC).", "anneals by molecular dynamics, and relaxations with a learned potential, and not DFT (190 atoms): 120 s on one shared H100.", "relaxations with a learned potential, and not DFT (190 atoms): 2 s on one shared H100.", "rev-vdW-DF2 relaxation of a slab in our DFT code, 4 runs (190 atoms): 418 to 828 s each on 16 vCPUs (Intel Xeon).", "a run of our DFT code that needed more memory, 2 runs (190 atoms): 377 to 588 s each on 16 vCPUs (AMD EPYC, Intel Xeon).", "rev-vdW-DF2 single point on a slab in our DFT code, with a search for lower electronic states, 3 runs (190 to 215 atoms): 976 to 2,259 s each on 32 vCPUs (AMD EPYC, Intel Xeon).", "a search for a fragment's poses with the learned potential PET-MAD (175 atoms): 2,022 s on 16 vCPUs (AMD EPYC).", "a search for a step's saddles with the learned potential PET-MAD, 3 runs (175 to 215 atoms): 5,290 to 10,496 s each on 16 vCPUs (AMD EPYC, Intel Xeon).", "a search for a fragment's poses among spectators with the learned potential PET-MAD (215 atoms): 947 s on 16 vCPUs (AMD EPYC).", "rev-vdW-DF2 search for a saddle and its ends in our DFT code, with the learned potential PET-MAD choosing the steps, 2 runs (215 atoms): 4,471 to 15,645 s each on 16 vCPUs (AMD EPYC, Intel Xeon).", "r²SCAN+rVV10 single point on a slab in our DFT code, with a search for lower electronic states (190 atoms): 832 s on 16 vCPUs (AMD EPYC).", "optB88-vdW single point on a slab in our DFT code, with a search for lower electronic states (190 atoms): 745 s on 16 vCPUs (Intel Xeon).", "RPBE single point on a slab in our DFT code, with a search for lower electronic states (190 atoms): 279 s on 16 vCPUs (Intel Xeon).", "rev-vdW-DF2 single point on a slab in our DFT code, with a search for lower electronic states (190 atoms): 180 s on 16 vCPUs (Intel Xeon).", "r²SCAN+rVV10 single point on a slab in our DFT code, with a search for lower electronic states (215 atoms): 606 s on 32 vCPUs (Intel Xeon).", "optB88-vdW single point on a slab in our DFT code, with a search for lower electronic states (215 atoms): 168 s on 32 vCPUs (AMD EPYC).", "RPBE single point on a slab in our DFT code, with a search for lower electronic states (215 atoms): 151 s on 32 vCPUs (AMD EPYC).", "rev-vdW-DF2 force constants of an adsorbate by finite differences in our DFT code, 5 runs (215 atoms): 1,739 to 4,916 s each on 16 vCPUs (AMD EPYC, Intel Xeon)."]}